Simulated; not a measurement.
{"formula": "Rh5Zn4Al", "space_group": "P4/mmm", "property": "plasma frequency and Fermi velocity", "method": {"name": "r²SCAN", "program": "The DFT code and BoltzTraP2 26.3.1", "known_error": "In our tests on 28 metals, its plasma frequencies missed the measured ones by 13% in the median and were mostly too high, most of all in the magnets Fe and FeSn, at 1.7 and 2.6 times the measured."}, "notes": ["BoltzTraP2 interpolated the bands from 952 irreducible k-points. The sums over the Fermi surface are at 300 K, without spin–orbit coupling. The plasma frequency is Drude's, unscreened. All electrons are taken to have one mean free path λ, which isn't calculated. Correlations that make electrons heavier are left out."], "values": {"plasma_frequency_eV": 6.29, "rms_fermi_velocity_1e5_m_per_s": 7.33, "resistivity_times_mean_free_path_1e-16_ohm_m2": 9.34, "lowest_plasma_frequency_eV": 5.31, "highest_plasma_frequency_eV": 6.72, "resistivity_times_mean_free_path_along_best_axis_1e-16_ohm_m2": 8.12, "resistivity_times_mean_free_path_along_worst_axis_1e-16_ohm_m2": 13.3}, "structure": {"cell": {"a": 2.979, "c": 14.939}, "sites": [["Rh", "1a", 0, 0, 0], ["Rh", "2g", 0, 0, 0.2006], ["Rh", "2g", 0, 0, 0.4024], ["Zn", "2h", 0.5, 0.5, 0.1002], ["Zn", "2h", 0.5, 0.5, 0.2992], ["Al", "1d", 0.5, 0.5, 0.5]], "relaxed_in": "r²SCAN", "starting_structure": "a calculated one from the Alexandria database"}, "ground_state": {"method": "r²SCAN", "program": "dft", "energy_above_hull_meV_per_atom": 1, "magnetic_order": "none"}, "notes_on_the_results": {"notes": ["The plasma frequency is 6.72 eV in the ab plane and 5.31 along c, with a root mean square of 6.29. On their own k-mesh, these sums have 0.37 states per eV and atom at the Fermi level.", "The resistivity times λ is 8.12 × 10⁻¹⁶ Ω m² in the ab plane and 13.3 along c, with a harmonic mean of 9.34."]}, "run_times": {"this_property": ["r²SCAN single point with band energies (10 atoms, 507 k-points, bands at 70 k-points): 17 s on 4 vCPUs (AMD EPYC).", "r²SCAN single point with band energies, 6 runs (10 atoms, 507 k-points): from 11 s (bands at 156 k-points) to 18 s (bands at 952 k-points) on 16 vCPUs (AMD EPYC), summing to 84 s.", "BoltzTraP2, band interpolation and Boltzmann transport, 4 runs (10 atoms, 12 bands): from 10 s (70 irreducible k-points) to 16 s (952 irreducible k-points) on 4 vCPUs (Intel Xeon), summing to 47 s.", "Together these used 27 vCPU-minutes."]}}